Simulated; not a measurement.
{"film": "amorphous In–Ga oxide (In:Ga = 1:1)", "defect": "one added H", "method": "Plane-wave PAW DFT in VASP 6.6.1, with the potentials In_d, Ga_d_GW, Zn, O and H, at 450 eV, in a periodic amorphous cell of about 72 metal atoms, made self-consistent at the one k-point (¼, ¼, ¼). Each run begins with a rough one in PBEsol, which in a charged cell gives a BRMIX warning, as it starts from neutral atoms. Every run is a single point at a structure that r²SCAN relaxed in our DFT code, in a cell that a learned potential had quenched. A defect's structure is a minimum from a search about one site. It needn't be the lowest there, nor its charge the stable one. The cell has one defect for about 100 O, and a uniform background cancels any charge. Its O are matched to the perfect film's by the least movement, which also names any vacant site, and a distance from the defect is from the nearest of that site and its H. r²SCAN and LAK are meta-GGAs, and HSE06 is a screened hybrid. A shift is a core electron's binding energy, as XPS sees it, less its element's mean in the perfect cell. An initial-state shift has no hole, and is that of the depth of r²SCAN's 1s level, for the metals too. A shift with the hole comes from the cost in total energy of taking an electron from one atom's O 1s, In 3d, Ga 2p or Zn 2p shell and out of the cell, while the valence electrons relax, without spin, and the atoms and the other core electrons are held. That cost less the 1s level's depth is set against its mean over eight O, or two atoms of that metal, drawn at random from the perfect cell, and the difference is added to the initial-state shift. A defect's cell is aligned with the perfect one on the levels of the half of the atoms that lie furthest from the defect. The atoms described are any hydroxyl's O, the nearest metal to any H on metal and, where electrons are trapped, the nearby metal or pair of metals whose spheres gain most s electrons in r²SCAN. Beside an H, those must also match the metals that hold the electrons in our DFT code. If that leaves no O or no metal, the most changed one is added, which is that within 4 Å whose 1s level the defect moves most, up or down. In, Ga and Zn count as bonded to O within 2.65, 2.35 and 2.5 Å, and to H within 2.45, 2.2 and 2.25, and H to O within 1.3.", "film's_making": "The film is modelled by 8 cubic, periodic and stoichiometric cells of 180 atoms, with no surface and no hydrogen of their own. A learned potential cooled each from a melt, at 10 K/ps from 1,900 to 700 K, at no pressure. r²SCAN relaxed the cells to zero pressure, though a cube keeps a shear stress of about 1 GPa, and aged them: it put a vacancy (neutral, and +2) or a proton at each O, or a hydride beside each metal atom, relaxed, undid that and relaxed again, and kept any form that was over 0.04 eV lower with no O–O or metal–metal bond. A wider search can still find lower ones. A sputtered or ALD film isn't made so, and its structure may differ.", "known_errors": "An initial-state shift can have the wrong sign beside a defect: in our first 450 or so defects, r²SCAN's hole added 0.4 to 1.0 eV at a hydroxyl, and took 0.3 to 1.0 eV from a metal with trapped electrons, 0.2 ± 0.1 from a hydride's metal and 0.1 ± 0.2 from an O beside a vacancy. Beside a charged defect that was alone, with no free carriers, the shifts would be roughly 0.2 eV higher for each positive charge and lower for each negative one, which can be 100% of them, and that isn't added. The few drawn atoms leave the zero of the shifts with a hole unsure by about 0.04 eV, or 8% of a shift of 0.5 eV. In five defects' cells, a cutoff of 600 eV or four k-points moved r²SCAN's shifts by at most 0.01 eV, or 2% of their mean size. Between gases, such shifts were within about 5% of those of PySCF with all electrons, though each metal had only two or three gases. No larger cell was tried, and no second code has repeated a film.", "lab_check": "Against hydroxyls' measured O 1s shifts in eight crystalline hydroxides and oxyhydroxides, r²SCAN's were 14% (0.16 eV) off on average, mostly too small, which passes our bar of 25%. LAK's and HSE06's were 12% off. In amorphous InGaZnO₄, ZnGa₂O₄ and ZnAl₂O₄, seven separations of O 1s from a metal's line, less the same in that metal's own oxide, were 92% (0.23 eV) off in r²SCAN, which misses that bar, though the sources themselves scatter by 0.1 to 0.3 eV. The shifts of metal–metal bonds in GaSe and InSe had the right sign and were 33% too small, but are too few for a test. No shift at a vacancy or a hydride was checked.", "series": "XPS shifts: added H atoms in amorphous In–Ga oxide (In:Ga = 1:1)", "cell": {"name": "cell 4, site 91", "atoms_with_no_defect": "In36 Ga36 O108", "side_Å": 13.31, "film's_density_g/cm³": 6.02}, "charge": "−1", "hydrogen_is": "H on metal", "atoms_within_4_Å_of_the_defect_or_described_below,_by_their_numbers_in_this_cell,_xyz_in_Å": "H 180: 0.00 0.00 0.00; In 17: -0.44 -1.81 0.05; In 12: -0.04 1.71 -1.58; O 129: 1.00 -0.02 -2.46; O 154: 0.14 -1.69 2.11; In 4: 1.51 0.08 2.25; O 119: -2.27 1.03 -1.15; O 136: 0.28 2.82 0.19; O 158: 1.58 -2.45 -0.60; O 166: -2.54 -1.44 0.70; O 91: -1.37 -1.73 -2.07; O 157: -0.27 0.92 2.89; O 123: 2.95 -0.52 0.85; In 1: -1.77 -0.55 2.64; Ga 60: 1.99 -1.62 -2.18; In 21: -3.22 -0.90 -1.35; Ga 52: -0.44 -0.77 -3.50; In 30: -0.80 2.80 2.18; O 164: -2.76 1.53 1.87; Ga 40: -3.47 1.62 0.16; Ga 38: 2.98 -2.34 0.62; O 170: -0.98 1.17 -3.55; O 163: 2.57 1.84 2.26; O 88: 1.77 2.52 -2.51; O 116: -0.56 -3.94 -0.32", "about_this_form": ["This form came from a search for H on metal, which usually isn't the lowest at this charge: in r²SCAN a hydroxyl beside a metal–metal bond is often lower."], "atoms": [{"line": "O 1s of atom 170", "is": "the most changed O within 4 Å", "neighbours_(and_how_many_O_each_metal_has)": "Ga at 1.90 Å (4 O), Ga at 2.01 Å (5 O), Ga at 2.08 Å (6 O), In at 2.25 Å (6 O)", "from_the_defect_Å": 3.87, "in_the_perfect_film": "Ga at 1.88 Å (4 O), Ga at 1.92 Å (4 O), In at 2.19 Å (6 O), Ga at 2.33 Å (6 O)", "moved_from_there_Å": 0.25, "initial-state_shift_in_r²SCAN_eV": 0.17, "of_which_the_change_from_the_perfect_film_eV": -0.41, "shift_with_the_hole_eV": {"r²SCAN": 0.19, "LAK": 0.19, "HSE06": 0.19}}, {"line": "In 3d of atom 17", "is": "the nearest metal to an H on metal", "neighbours": "O at 2.14, 2.16, 2.22, 2.22 and 2.32 Å; H at 1.87 Å; nearest metal In at 3.17 Å", "from_the_defect_Å": 1.87, "in_the_perfect_film": "O at 2.11, 2.15, 2.16, 2.18, 2.26 and 2.39 Å; nearest metal Ga at 3.02 Å", "moved_from_there_Å": 0.09, "initial-state_shift_in_r²SCAN_eV": 0.14, "of_which_the_change_from_the_perfect_film_eV": -0.05, "shift_with_the_hole_eV": {"r²SCAN": -0.03, "LAK": 0.0, "HSE06": -0.06}}], "other_atoms_within_4_Å": {"columns": "the atom (and its neighbours), its distance from the defect in Å, its initial-state shift in r²SCAN, and the change in that from the perfect film, in eV", "rows": ["In 12 (6 O and 1 H, was 6 O) 2.33 0.20 0.26", "O 129 (In2Ga2, was In2Ga) 2.65 -0.10 0.08", "O 154 (In3Ga) 2.71 -0.14 -0.19", "In 4 (5 O) 2.71 -0.31 0.02", "O 119 (In2Ga2) 2.74 0.04 -0.10", "O 136 (In4) 2.84 0.07 0.01", "O 158 (InGa2, was In2Ga2) 2.98 0.23 0.05", "O 166 (In4) 3.00 0.03 -0.14", "O 91 (In3Ga) 3.03 0.53 -0.27", "O 157 (In3Ga) 3.04 0.09 0.03", "O 123 (InGa2) 3.11 0.33 -0.05", "In 1 (7 O) 3.22 0.19 -0.03", "Ga 60 (5 O) 3.37 0.09 -0.13", "In 21 (6 O) 3.61 0.03 -0.15", "Ga 52 (5 O, was 4 O) 3.61 0.07 -0.21", "In 30 (6 O) 3.64 -0.33 0.03", "O 164 (In3Ga) 3.67 -0.02 -0.06", "Ga 40 (4 O) 3.83 0.13 -0.06", "Ga 38 (4 O) 3.84 0.54 -0.02", "O 163 (In3) 3.89 -0.29 -0.03", "O 88 (In2Ga) 3.97 -0.38 -0.30", "O 116 (In4) 3.99 0.12 -0.05"]}, "initial-state_shifts_in_r²SCAN_of_the_cell's_108_O": {"mean_change_from_the_perfect_film_of_the_14_within_4_Å_eV": -0.1, "greatest_eV": {"here": 0.94, "at_the_same_sites_in_the_perfect_film": 0.99}, "number_over_+0.8_eV": {"here": 1, "at_the_same_sites_in_the_perfect_film": 1}}, "rough_addition_to_the_shifts_beside_the_defect_if_it_were_alone,_with_no_background_or_free_carriers,_as_a_point_charge_in_the_film's_calculated_static_permittivity_eV": -0.2, "mean_seconds_for_one_hole_on_16_vCPUs,_with_the_last_two_starting_from_r²SCAN's_orbitals": {"the start in PBEsol": 312, "r²SCAN": 508, "LAK": 709, "HSE06": 3378}, "run_times": ["r²SCAN ground state, with core levels and field gradients, in VASP, 2 runs (180 to 181 atoms): 622 to 800 s each on 16 vCPUs (AMD EPYC, Intel Xeon).", "single points with a core hole in r²SCAN, then LAK, then HSE06, in VASP, 2 runs (181 atoms): 4,423 to 5,392 s each on 16 vCPUs (AMD EPYC).", "LAK ground state, with core levels and field gradients, in VASP (181 atoms): 1,151 s on 16 vCPUs (AMD EPYC).", "HSE06 ground state, with core levels and field gradients, in VASP (181 atoms): 3,824 s on 16 vCPUs (AMD EPYC)."]}